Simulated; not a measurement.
{"defect": "N in place of O", "place": "0.4 Å into the amorphous Al₂O₃ from interface 2, amorphous InGaZnO₄ over amorphous Al₂O₃", "stack": "amorphous Al₂O₃ on amorphous InGaZnO₄", "series": ["N on the O site in a stack of amorphous Al₂O₃ on amorphous InGaZnO₄, by its depth at interface 2, amorphous InGaZnO₄ over amorphous Al₂O₃"], "model": "The clean cell has 270 atoms and is 11.0 × 11.0 Å in the plane. It repeats 14 Å of amorphous InGaZnO₄ and 11 Å of amorphous Al₂O₃, with no vacuum. The periodic stack has 14 Å of amorphous InGaZnO₄ and 11 Å of amorphous Al₂O₃, with two abrupt interfaces and no hydrogen. Both glasses were melted and quenched together, with walls to keep their cations from mixing, on the learned potential NEP89, and then annealed on the learned potential PET-MAD, while a restraint kept the layers from polarising along the normal. This one was chosen from 8 that r²SCAN relaxed, by their energies, gaps, built-in fields and odd coordinations. r²SCAN aged it by keeping whichever of 630 local disturbances lowered it, and relaxed its atoms and its period at a fixed area. The disorder of so small a cell leaves a built-in field of about 0.4 V/nm in the amorphous InGaZnO₄, in r²SCAN. It is one model of many possible local structures.", "method": "Plane-wave PAW DFT in our DFT code, with waves that fade out about a cutoff of 510 eV and end at 561, the one k-point (¼, ¼, ¼) and 0.01 eV of Gaussian smearing. The meta-GGA r²SCAN and the screened hybrid HSE06 each relaxed all the atoms, at a fixed lattice. The learned potential PET-MAD, which knows no charge, relaxed 46 starts near this site and proposed 10 forms. Rough neutral single points, and then the relaxed states' orbitals, suggested which charges could be stable with the Fermi level between about -0.1 and 4.2 eV on HSE06's scale below. No charge past ±4 was tried, nor past ±2 in a cell that differs from the clean one only by an O atom or an added H. This case is an exception, as its search went on to +5. r²SCAN relaxed the likeliest forms, and some that were built by rule, with the charge +5, +4, +3, +2, +1, 0 or −1. In each charge that it held, it also relaxed any new form among the lowest two that another learned potential found from those forms and 32 or more distortions. That search had two rounds, whose starts and forms are counted together, repeats included. The second had more and other distortions, and handed up to twice as many forms to r²SCAN. In the end, in the model of the images, one Gaussian and its dipole were replaced, unless that gave a lower energy, by three Gaussian charges of either sign, at the defect's centre and 4 Å above and below it, which add up to its own and are fitted to the far atoms' potential. The forms were then ranked again. HSE06 relaxed the lowest of them and further starts, with the charge +5, +4, +3, +2, +1, 0 or −1. Each charge's lowest state was then solved again, in every functional, with a free spin and a search for lower electronic states. A charge counts only if it stays at the defect. Its periodic images are removed by this study's own solution of Komsa and Pasquarello's model, with a Gaussian charge and a fitted dipole between layers of calculated permittivity, lined up at the far atoms. As a check, HSE06 relaxed each state again in a cell of twice the area, without that search. A layer's band edges are calculated apart, in the same functional on a k-mesh, and lined up by the potential at its inner atoms. They are the bulk material's, and lack a thin layer's confinement, though a monolayer's are those of the lone sheet. A crystal's have r²SCAN's shift from spin–orbit coupling, which nothing else has, and a glass's lie in the tails of its bands. No energy has vibrations or temperature.", "known_errors": "Against 10 measured levels of dangling bonds at Si and SiC under SiO₂, HSE06 was 0.58 eV off on average (28% of the gap). That failed our check, as it did no better between like cases than predicting no change. On Si its +1/0 levels were on average 0.31 eV too low (28%), and its 0/−1 levels 0.13 eV too high (12%). On SiC those of a C adatom over a second-layer C, which may not be the measured centre, were 2.01 eV too high (62%). Against 46 measured levels of main-group defects in bulk crystals, placed in the middle of such stacks' channels, HSE06 gave a value for 43, and was 0.13 eV off on average (7% of the gap). That missed our marks, but beat predicting no change between like cases. Against 24 measured levels of transition metals placed likewise, HSE06 was 0.18 eV off on average (13% of the gap). That passed our check. Against 9 measured levels in insulators, which are less surely assigned, HSE06 gave a value for 7, and was 0.54 eV off on average (8% of the insulator's calculated gap), mostly too low. That missed our marks, but beat predicting no change between like cases. Against 36 measured valence offsets at insulators, HSE06 was 0.73 eV off on average (36% of their size), mostly too low. That missed our marks, but beat predicting no change between like cases. HSE06's isotropic hyperfine couplings were a median of 22% from 9 measured ones. That missed our marks, but beat predicting no change between like cases. This stack's HSE06 barrier for holes from amorphous InGaZnO₄ into amorphous Al₂O₃, as a mean over its interfaces, is 1.21 eV (127%) under one laboratory's measurement, and has the opposite sign, so which side's band edge is the higher is probably wrong here. A 4×4 k-mesh moved r²SCAN's formation energies of seven defects by up to 0.03 eV (about 1%) in a stack on Si that is 12 Å wide, and a Si vacancy's by 0.18 eV (about 5%) in one of 11 Å. The search for forms had one round unless the method says two, and it can miss a lower one, above all in a glass. After one round, a harder search put some charge over 0.1 eV lower in r²SCAN in 18 of 70 random defects, by 0.55 eV on average (19% of those formation energies) and up to 1.3. After two, a third round did so in 8 of 50 others, by 0.47 eV on average (23% of those formation energies) and up to 1.0. A state with fewer than two unpaired electrons had our DFT code's light search for lower electronic states, and its standard one lowered none of 180 such states. In 139 defects, VASP's r²SCAN levels on the same structures differed by 0.02 eV on average (0.8% of the first layer's HSE06 gap).", "notes": ["In HSE06 these atoms have left their sites in the clean stack, by up to 1.6 Å: in charge +5, +4 and +3, O93 and Al177; in charge +2, O93; in charge +1, Al148. The energies and levels of such a charge include that rearrangement.", "In charge +3 the atoms ended in different forms in HSE06 and r²SCAN, so part of their difference is one of structure.", "A cell of twice the area moves HSE06's energy of charge +3 by -0.24 eV, so the values aren't converged to better than that.", "In a cell of twice the area, charge +3 relaxed to other bonds, which is part of its change there.", "The defect may have further levels in its own layer's wider gap, since a charge whose orbital lies in the bands of amorphous InGaZnO₄ can't be kept on it here.", "A level within about 1 eV of an edge of amorphous Al₂O₃ may be that of a carrier which the glass traps by itself, beside the defect.", "In HSE06 the valence band of amorphous Al₂O₃ reaches into the gap of amorphous InGaZnO₄, to 0.14 eV, so a level or a Fermi level under that lies in that band.", "In the cell of twice the area, the stack rearranged far from the defect in charge +5 and +4, so that gives no check."], "conventions": "Edges, levels and orbitals count from each functional's own valence edge of amorphous InGaZnO₄, where that layer comes nearest to the defect. A formation energy has the Fermi level there, and exchanges atoms with N₂ molecules and O₂ molecules. Atoms keep their numbers in the clean stack. The near atoms' places count from the defect's centre, with z across the layers. Each is at its periodic image nearest that, so a bond may cross the cell's edge. An IAO charge is an atom's charge in our DFT code's intrinsic atomic orbitals. A distortion includes any shift of whole layers against each other, which so small a cell can exaggerate.", "the_site_in_the_clean_stack_in_HSE06": {"atoms": [{"atom": "O214", "bonds_angstrom": ["Al 1.777", "Al 1.933", "In 2.208", "In 2.293"], "bond_angles_degrees": [93.1, 95.2, 100.9, 113.7, 117.3, 130.9], "iao_charge": -0.86}]}, "band_edges_eV": {"HSE06": {"amorphous InGaZnO₄": {"valence": 0.0, "conduction": 2.62}, "amorphous Al₂O₃": {"valence": 0.14, "conduction": 5.58}}, "HISS": {"amorphous InGaZnO₄": {"valence": 0.0, "conduction": 3.55}, "amorphous Al₂O₃": {"valence": 0.08, "conduction": 6.59}}, "TASK": {"amorphous InGaZnO₄": {"valence": 0.0, "conduction": 2.47}, "amorphous Al₂O₃": {"valence": 0.04, "conduction": 6.16}}, "r²SCAN": {"amorphous InGaZnO₄": {"valence": 0.0, "conduction": 1.51}, "amorphous Al₂O₃": {"valence": 0.12, "conduction": 4.49}}}, "lowest held charges as the Fermi level rises through the gap of amorphous InGaZnO₄": {"HSE06": ["+5", "+4", "+2", "−1"], "HISS": ["+5", "+4", "+2", "−1"], "TASK": ["+5", "+4", "+1", "−1"], "r²SCAN": ["+5", "+4", "+2", "0", "−1"]}, "charge_transition_levels": [{"charges": "+5/+4", "eV": {"HSE06": 0.91, "HISS": 1.3, "TASK": 0.12, "r²SCAN": 0.01}, "against amorphous InGaZnO₄": {"in the gap": ["HSE06", "HISS", "TASK", "r²SCAN"]}, "in_HSE06": {"both_charges_can_be_the_lowest": true, "note": "The two charges differ in their bonds, so the distortion and any relaxation energy include that rebonding, which may have a barrier.", "from the edges of amorphous InGaZnO₄, eV": {"over_valence": 0.91, "under_conduction": 1.71}, "from the edges of amorphous Al₂O₃, eV": {"over_valence": 0.77, "under_conduction": 4.67}, "at the fixed atoms of charge +5": {"vertical_level_eV": 2.6, "relaxation_energy_eV": 1.69}}}, {"charges": "+4/+3", "eV": {"HSE06": 2.17, "HISS": 2.76, "TASK": 0.71, "r²SCAN": 1.01}, "against amorphous InGaZnO₄": {"in the gap": ["HSE06", "HISS", "TASK", "r²SCAN"]}, "in_HSE06": {"both_charges_can_be_the_lowest": false, "note": "The two charges differ in their bonds, so the distortion and any relaxation energy include that rebonding, which may have a barrier.", "from the edges of amorphous InGaZnO₄, eV": {"over_valence": 2.17, "under_conduction": 0.46}, "from the edges of amorphous Al₂O₃, eV": {"over_valence": 2.02, "under_conduction": 3.42}}}, {"charges": "+4/+2", "eV": {"HSE06": 1.7, "HISS": 2.2, "TASK": 0.66, "r²SCAN": 0.71}, "against amorphous InGaZnO₄": {"in the gap": ["HSE06", "HISS", "TASK", "r²SCAN"]}, "in_HSE06": {"both_charges_can_be_the_lowest": true, "note": "The two charges differ in their bonds, so the distortion and any relaxation energy include that rebonding, which may have a barrier.", "from the edges of amorphous InGaZnO₄, eV": {"over_valence": 1.7, "under_conduction": 0.92}, "from the edges of amorphous Al₂O₃, eV": {"over_valence": 1.56, "under_conduction": 3.88}}}, {"charges": "+3/+2", "eV": {"HSE06": 1.23, "HISS": 1.63, "TASK": 0.61, "r²SCAN": 0.4}, "against amorphous InGaZnO₄": {"in the gap": ["HSE06", "HISS", "TASK", "r²SCAN"]}, "in_HSE06": {"both_charges_can_be_the_lowest": false, "mass_weighted_distortion_angstrom_root_u": 9.3, "note": "The two charges differ in their bonds, so the distortion and any relaxation energy include that rebonding, which may have a barrier.", "from the edges of amorphous InGaZnO₄, eV": {"over_valence": 1.23, "under_conduction": 1.39}, "from the edges of amorphous Al₂O₃, eV": {"over_valence": 1.09, "under_conduction": 4.35}, "at the fixed atoms of charge +3": {"vertical_level_eV": 3.07, "relaxation_energy_eV": 1.83}, "at the fixed atoms of charge +2": {"vertical_level_eV": -0.11, "relaxation_energy_eV": 1.35}, "eV in a cell of twice the area": 1.45}}, {"charges": "+2/+1", "eV": {"HSE06": 2.05, "HISS": 2.84, "TASK": 0.41, "r²SCAN": 1.03}, "against amorphous InGaZnO₄": {"in the gap": ["HSE06", "HISS", "TASK", "r²SCAN"]}, "in_HSE06": {"both_charges_can_be_the_lowest": false, "mass_weighted_distortion_angstrom_root_u": 19.6, "note": "The two charges differ in their bonds, so the distortion and any relaxation energy include that rebonding, which may have a barrier.", "from the edges of amorphous InGaZnO₄, eV": {"over_valence": 2.05, "under_conduction": 0.57}, "from the edges of amorphous Al₂O₃, eV": {"over_valence": 1.91, "under_conduction": 3.53}, "at the fixed atoms of charge +1": {"vertical_level_eV": 0.02, "relaxation_energy_eV": 2.03}, "eV in a cell of twice the area": 2.09}}, {"charges": "+2/0", "eV": {"HSE06": 2.03, "HISS": 2.65, "TASK": 0.78, "r²SCAN": 0.96}, "against amorphous InGaZnO₄": {"in the gap": ["HSE06", "HISS", "TASK", "r²SCAN"]}}, {"charges": "+2/−1", "eV": {"HSE06": 1.93, "HISS": 2.55, "TASK": 0.83, "r²SCAN": 0.96}, "against amorphous InGaZnO₄": {"in the gap": ["HSE06", "HISS", "TASK", "r²SCAN"]}, "in_HSE06": {"both_charges_can_be_the_lowest": true, "mass_weighted_distortion_angstrom_root_u": 20.9, "note": "The two charges differ in their bonds, so the distortion and any relaxation energy include that rebonding, which may have a barrier.", "from the edges of amorphous InGaZnO₄, eV": {"over_valence": 1.93, "under_conduction": 0.69}, "from the edges of amorphous Al₂O₃, eV": {"under_conduction": 3.65}, "eV in a cell of twice the area": 1.94}}, {"charges": "+1/0", "eV": {"HSE06": 2.01, "HISS": 2.46, "TASK": 1.16, "r²SCAN": 0.89}, "against amorphous InGaZnO₄": {"in the gap": ["HSE06", "HISS", "TASK", "r²SCAN"]}, "in_HSE06": {"both_charges_can_be_the_lowest": false, "mass_weighted_distortion_angstrom_root_u": 21.7, "note": "The two charges differ in their bonds, so the distortion and any relaxation energy include that rebonding, which may have a barrier.", "from the edges of amorphous InGaZnO₄, eV": {"over_valence": 2.01, "under_conduction": 0.62}, "from the edges of amorphous Al₂O₃, eV": {"over_valence": 1.86, "under_conduction": 3.58}, "eV in a cell of twice the area": 1.98}}, {"charges": "0/−1", "eV": {"HSE06": 1.73, "HISS": 2.34, "TASK": 0.93, "r²SCAN": 0.97}, "against amorphous InGaZnO₄": {"in the gap": ["HSE06", "HISS", "TASK", "r²SCAN"]}, "in_HSE06": {"both_charges_can_be_the_lowest": false, "mass_weighted_distortion_angstrom_root_u": 3.8, "from the edges of amorphous InGaZnO₄, eV": {"over_valence": 1.73, "under_conduction": 0.89}, "from the edges of amorphous Al₂O₃, eV": {"over_valence": 1.58, "under_conduction": 3.85}, "at the fixed atoms of charge 0": {"vertical_level_eV": 3.11, "relaxation_energy_eV": 1.38}, "at the fixed atoms of charge −1": {"vertical_level_eV": 0.54, "relaxation_energy_eV": 1.19}, "eV in a cell of twice the area": 1.76}}], "U = E(q+1) + E(q−1) − 2E(q), in eV, by q": {"+4": {"r²SCAN": 1.0}, "+3": {"HSE06": -0.93, "HISS": -1.13, "TASK": -0.11, "r²SCAN": -0.61}, "+2": {"HSE06": 0.82, "HISS": 1.21, "TASK": -0.2, "r²SCAN": 0.63}, "+1": {"HSE06": -0.05, "HISS": -0.38, "TASK": 0.74, "r²SCAN": -0.15}, "0": {"HSE06": -0.28, "HISS": -0.12, "TASK": -0.23, "r²SCAN": 0.08}}, "charge_states": [{"charge": "+5", "in_HSE06": {"net_spin_moment_mu_B": 0, "atoms": [{"atom": "N271", "bonds_angstrom": {"O93": 1.193, "O194": 1.281, "In28": 2.482}, "bond_angles_degrees": [116.6, 118.8, 123.2], "iao_charge": 0.37}, {"atom": "Ga9", "bonds_angstrom": {"O128": 1.782, "O92": 1.881, "O97": 1.895, "O89": 1.899}, "bond_angles_degrees": [93.2, 96.1, 103.3, 113.9, 121.4, 123.4], "iao_charge": 1.12, "iao_charge_in_the_clean_stack": 1.07}, {"atom": "O93", "bonds_angstrom": {"N271": 1.193, "In26": 2.395}, "bond_angles_degrees": [115.8], "iao_charge": -0.19, "iao_charge_in_the_clean_stack": -0.95}, {"atom": "Ga17", "bonds_angstrom": {"O64": 1.795, "O95": 1.836, "O243": 1.841, "O238": 1.993}, "bond_angles_degrees": [89.7, 93.6, 109.9, 114.3, 121.7, 123.0], "iao_charge": 1.08, "iao_charge_in_the_clean_stack": 1.06}, {"atom": "O131", "bonds_angstrom": {"Ga19": 1.794, "Zn45": 1.886, "In22": 2.126}, "bond_angles_degrees": [117.0, 117.3, 125.7], "iao_charge": -0.96, "iao_charge_in_the_clean_stack": -0.95}, {"atom": "In22", "bonds_angstrom": {"O231": 2.066, "O203": 2.074, "O64": 2.105, "O131": 2.126, "O77": 2.177}, "iao_charge_in_the_clean_stack": 1.23}, {"atom": "O65", "bonds_angstrom": {"Ga19": 1.846, "Zn46": 1.854, "In35": 2.238, "Zn55": 2.296}, "bond_angles_degrees": [91.2, 91.6, 107.0, 107.2, 118.8, 129.9], "iao_charge": -1.0, "iao_charge_in_the_clean_stack": -0.95}, {"atom": "In37", "bonds_angstrom": {"O203": 2.072, "O261": 2.092, "O242": 2.135, "O68": 2.216, "O218": 2.34}, "iao_charge": 1.2, "iao_charge_in_the_clean_stack": 1.18}], "new_bonds_angstrom": {"In21–O72": 2.31, "In26–O87": 2.28, "In28–N271": 2.48, "In37–O218": 2.34, "In39–O117": 2.19, "Zn48–O67": 2.05, "Zn55–O65": 2.3, "O73–Al181": 1.92, "O86–Al185": 2.06, "O93–N271": 1.19, "O120–Al148": 2.05, "Al162–O239": 1.98, "Al166–O236": 2.18, "Al177–O197": 1.88, "Al177–O207": 1.75, "Al187–O249": 1.83, "O194–N271": 1.28}, "broken_bonds_angstrom": {"Ga9–O93": 2.72, "Ga17–O131": 2.96, "In22–O65": 3.25, "In37–O100": 3.13, "In39–O72": 3.25, "Zn46–O92": 2.95, "Zn48–O93": 3.57, "O89–Al143": 2.54, "O97–Al187": 2.72, "Al150–O236": 2.7, "Al162–O207": 2.63, "Al165–O222": 2.74, "Al177–O194": 3.08}, "largest_move_of_a_host_atom_angstrom": {"within 5 Å": 1.61, "beyond": 0.75}, "localised_orbitals": [{"eV": 1.87, "spin": "both", "filling": 0.0, "share_on_the_near_atoms": 0.96, "largest_shares": {"N271": 0.46, "O93": 0.29, "O194": 0.15}}], "included_correction_for_periodic_images_eV": 2.11, "near_atoms_angstrom": {"N271": [-1.22, -0.6, 0.13], "O93": [-0.67, -1.64, 0.31], "O94": [0.81, 2.05, 0.61], "In28": [-0.93, 1.37, 1.61], "O194": [-2.19, -0.6, -0.72], "O80": [2.3, 0.09, 1.12], "In26": [-1.56, 1.73], "Al148": [2.33, -0.37], "O197": [1.42, 1.18, -1.97], "Al177": [0.01, 0.18, -2.72], "O222": [-0.12, -1.47, -2.41], "O76": [-0.45, -0.39, 2.81], "O267": [-1.17, 1.44, -2.45], "O114": [-2.65, 1.75, 0.6], "O69": [1.88, -2.75, 0.04], "Al152": [0.32, 2.75, -2.45], "O209": [3.96, 0.61, -0.69], "O97": [-0.82, -3.97, -1.19], "O77": [-1.39, 2.64], "O89": [-3.32, -2.89, 0.01], "Ga9": [-1.88, -4.08, 0.37], "O128": [-0.94, -4.04, 1.89], "Zn46": [-3.85, 3.01, 1.22], "Zn55": [4.27, 3.79, 1.21], "O92": [-2.76, 5.36, -0.2], "Zn45": [-4.77, 3.79], "In22": [-2.6, 3.24, 4.85], "O231": [-4.09, 1.81, 4.74], "O65": [-4.91, 3.65, 2.61], "In35": [5.04, 2.18, 3.92], "O203": [2.5, 6.25], "O131": [-2.8, 5.08, 3.8], "Ga19": [-4.36, 5.37, 2.96], "O68": [1.75, 2.98, 7.17], "O243": [-3.95, -3.6, 5.92], "In37": [-0.29, 3.73, 7.59], "O64": [-3.6, 4.26, 6.4], "O238": [5.47, -5.07, 4.29], "O242": [-0.56, -5.15, 7.5], "Ga17": [-4.62, -5.31, 6.05], "O261": [-1.9, 3.7, 8.93], "O95": [4.8, -5.43, 6.98], "O218": [0.62, 4.3, 9.67]}}, "higher_forms_without_the_electronic_search": {"r²SCAN": [{"eV_higher": 0.56, "net_spin_moment_mu_B": 0, "new_bonds_angstrom": {"In25–O204": 2.49, "In26–O87": 2.31, "In28–O194": 2.46, "In37–O218": 2.33, "In39–O117": 2.19, "Zn48–O67": 2.05, "Zn55–O65": 2.25, "O73–Al181": 1.9, "O86–Al185": 2.16, "O93–N271": 1.22, "O120–Al148": 2.04, "Al160–N271": 2.13, "Al162–O239": 1.99, "Al166–O236": 2.05, "Al177–O197": 1.88, "Al177–O207": 1.75, "Al187–O249": 1.83, "O194–N271": 1.27}, "broken_bonds_angstrom": {"Ga9–O93": 2.4, "Ga17–O131": 3.02, "In22–O65": 3.25, "In26–O93": 2.54, "In37–O100": 3.0, "In39–O72": 3.23, "Zn46–O92": 2.69, "Zn48–O93": 3.49, "O97–Al187": 2.64, "Al150–O236": 2.74, "Al160–O194": 2.88, "Al162–O207": 2.61, "Al165–O222": 2.82, "Al177–O194": 3.01}}]}}, {"charge": "+4", "formation_energy_eV": {"HSE06": -2.23, "HISS": -4.32, "r²SCAN": 1.8}, "in_HSE06": {"net_spin_moment_mu_B": 1, "atoms": [{"atom": "N271", "bonds_angstrom": {"O93": 1.28, "O194": 1.388, "In28": 2.325}, "bond_angles_degrees": [112.4, 117.0, 119.1], "iao_charge": 0.12}, {"atom": "O93", "bonds_angstrom": {"N271": 1.28, "In26": 2.225}, "bond_angles_degrees": [111.5], "iao_charge": -0.37, "iao_charge_in_the_clean_stack": -0.95}, {"atom": "Ga9", "bonds_angstrom": {"O128": 1.785, "O97": 1.893, "O89": 1.893, "O92": 1.909}, "bond_angles_degrees": [92.1, 93.7, 105.0, 115.2, 115.8, 127.8], "iao_charge": 1.12, "iao_charge_in_the_clean_stack": 1.07}, {"atom": "Ga17", "bonds_angstrom": {"O64": 1.798, "O95": 1.84, "O243": 1.843, "O238": 1.985}, "bond_angles_degrees": [89.6, 93.4, 109.3, 113.5, 122.6, 123.7], "iao_charge": 1.08, "iao_charge_in_the_clean_stack": 1.06}, {"atom": "O131", "bonds_angstrom": {"Ga19": 1.796, "Zn45": 1.891, "In22": 2.116}, "bond_angles_degrees": [116.8, 117.8, 125.1], "iao_charge": -0.96, "iao_charge_in_the_clean_stack": -0.95}, {"atom": "In22", "bonds_angstrom": {"O231": 2.066, "O203": 2.074, "O131": 2.116, "O64": 2.121, "O77": 2.203}, "iao_charge": 1.25, "iao_charge_in_the_clean_stack": 1.23}, {"atom": "O65", "bonds_angstrom": {"Ga19": 1.847, "Zn46": 1.852, "In35": 2.23, "Zn55": 2.292}, "bond_angles_degrees": [91.9, 92.4, 105.2, 107.0, 119.5, 130.6], "iao_charge": -1.0, "iao_charge_in_the_clean_stack": -0.95}, {"atom": "In37", "bonds_angstrom": {"O203": 2.072, "O261": 2.094, "O242": 2.132, "O68": 2.206, "O218": 2.365}, "iao_charge": 1.2, "iao_charge_in_the_clean_stack": 1.18}], "new_bonds_angstrom": {"In21–O72": 2.32, "In26–O87": 2.42, "In28–N271": 2.32, "In37–O218": 2.37, "In39–O117": 2.2, "Zn48–O67": 2.08, "Zn55–O65": 2.29, "O73–Al181": 1.99, "O86–Al185": 2.14, "O93–N271": 1.28, "O120–Al148": 2.09, "Al162–O239": 1.97, "Al177–O197": 1.88, "Al177–O207": 1.77, "Al187–O249": 1.84, "O194–N271": 1.39}, "broken_bonds_angstrom": {"Ga9–O93": 2.58, "Ga17–O131": 2.91, "In22–O65": 3.23, "In37–O100": 3.09, "In39–O72": 3.25, "Zn46–O92": 2.98, "Zn48–O93": 3.36, "O97–Al187": 2.71, "Al162–O207": 2.6, "Al165–O222": 2.71, "Al177–O194": 3.05}, "largest_move_of_a_host_atom_angstrom": {"within 5 Å": 1.57, "beyond": 0.75}, "hirshfeld_spins": {"N271": 0.51, "O93": 0.3, "O194": 0.09}, "hyperfine_couplings_MHz": [{"atom": "O93", "isotope": "O-17", "isotropic": -33.8, "principal_values": [-142.9, 19.4, 22.1]}, {"atom": "N271", "isotope": "N-14", "isotropic": 45.1, "principal_values": [8.9, 10.3, 116.0]}, {"atom": "In28", "isotope": "In-115", "isotropic": 87.7, "principal_values": [78.5, 81.2, 103.3]}, {"atom": "O194", "isotope": "O-17", "isotropic": -12.2, "principal_values": [-43.0, 1.9, 4.5]}], "localised_orbitals": [{"eV": 0.15, "spin": "up", "filling": 1.0, "share_on_the_near_atoms": 0.95, "largest_shares": {"N271": 0.44, "O93": 0.3, "O194": 0.13}}, {"eV": 3.53, "spin": "down", "filling": 0.0, "share_on_the_near_atoms": 0.62, "largest_shares": {"N271": 0.26, "O93": 0.15, "In28": 0.06, "O194": 0.05}}], "near_atoms_angstrom": {"N271": [-1.13, -0.52, 0.07], "O93": [-0.78, -1.68, 0.47], "In28": [-0.98, 1.28, 1.53], "O94": [0.8, 2.06, 0.62], "O194": [-2.24, -0.56, -0.76], "O80": [2.22, 0.08, 1.18], "In26": [1.11, -1.59, 1.65], "Al148": [2.26, 1.25, -0.32], "Al177": [0.04, 0.16, -2.66], "O197": [1.45, 1.18, -1.96], "O222": [-0.1, -1.5, -2.42], "O76": [-0.5, -0.38, 2.87], "O267": [-1.11, -2.45], "O114": [-2.71, 1.77, 0.57], "O69": [1.91, -2.74, 0.01], "Al152": [0.35, 2.75, -2.47], "O209": [3.88, 0.55, -0.6], "O97": [-0.81, -3.96, -1.19], "O77": [-1.43, 2.61, 3.08], "Ga9": [-1.87, -4.01, 0.37], "O89": [-3.37, -2.92, -0.02], "O128": [-0.96, -4.1, 1.9], "Zn46": [-3.84, 3.03, 1.28], "Zn55": [4.27, 3.78, 1.2], "O92": [-2.73, 5.38, -0.18], "Zn45": [-1.34, -4.79, 3.78], "In22": [-2.62, 3.23, 4.83], "O231": [-4.11, 1.8, 4.75], "O65": [-4.95, 3.64, 2.63], "In35": [5.01, 2.18, 3.94], "O203": [-1.3, 2.48, 6.24], "O131": [-2.84, 5.07, 3.82], "Ga19": [-4.39, 5.37, 2.96], "O68": [1.72, 2.98, 7.18], "O243": [-3.98, -3.59, 5.91], "In37": [-0.31, 3.74, 7.57], "O64": [-3.61, 4.26, 6.39], "O238": [5.44, -5.06, 4.29], "O242": [-0.58, -5.15, 7.49], "Ga17": [-4.63, -5.31, 6.03], "O261": [-1.91, 3.7, 8.92], "O95": [4.79, -5.43, 6.97], "O218": [0.61, 4.31, 9.67]}}}, {"charge": "+3", "formation_energy_eV": {"HSE06": -0.07, "HISS": -1.56, "r²SCAN": 2.82}, "in_HSE06": {"net_spin_moment_mu_B": 2, "atoms": [{"atom": "N271", "bonds_angstrom": {"O93": 1.228, "In28": 2.288}, "bond_angles_degrees": [112.5], "iao_charge": -0.12}, {"atom": "O93", "bonds_angstrom": {"N271": 1.228, "In26": 2.3}, "bond_angles_degrees": [100.7], "iao_charge": -0.2, "iao_charge_in_the_clean_stack": -0.95}, {"atom": "Ga9", "bonds_angstrom": {"O128": 1.811, "O97": 1.868, "O89": 1.878, "O92": 1.904}, "bond_angles_degrees": [93.0, 100.2, 105.1, 114.5, 118.4, 120.8], "iao_charge": 1.12, "iao_charge_in_the_clean_stack": 1.07}, {"atom": "Ga17", "bonds_angstrom": {"O64": 1.804, "O243": 1.849, "O95": 1.852, "O238": 1.976}, "bond_angles_degrees": [89.1, 95.2, 106.6, 112.6, 124.0, 125.4], "iao_charge": 1.08, "iao_charge_in_the_clean_stack": 1.06}, {"atom": "O131", "bonds_angstrom": {"Ga19": 1.808, "Zn45": 1.887, "In22": 2.119}, "bond_angles_degrees": [116.8, 118.2, 123.2], "iao_charge": -0.96, "iao_charge_in_the_clean_stack": -0.95}, {"atom": "In22", "bonds_angstrom": {"O231": 2.074, "O203": 2.081, "O131": 2.119, "O64": 2.126, "O77": 2.207}, "iao_charge": 1.25, "iao_charge_in_the_clean_stack": 1.23}, {"atom": "O65", "bonds_angstrom": {"Ga19": 1.84, "Zn46": 1.848, "In35": 2.21}, "bond_angles_degrees": [106.6, 118.6, 133.1], "iao_charge": -0.99, "iao_charge_in_the_clean_stack": -0.95}, {"atom": "In25", "bonds_angstrom": {"O106": 2.107, "O225": 2.146, "O122": 2.201, "O229": 2.27}, "bond_angles_degrees": [77.9, 87.9, 91.6, 112.2, 119.5, 126.9], "iao_charge": 1.34}], "new_bonds_angstrom": {"In21–O72": 2.33, "In26–O87": 2.3, "In28–N271": 2.29, "In37–O218": 2.36, "In39–O117": 2.19, "Zn48–O67": 2.11, "O86–Al185": 2.28, "O93–N271": 1.23, "Al162–O239": 1.98, "Al170–O222": 2.06, "Al177–O197": 1.89, "Al177–O207": 1.86, "Al187–O249": 1.84}, "broken_bonds_angstrom": {"Ga9–O93": 2.97, "Ga17–O131": 2.81, "In22–O65": 3.1, "In25–O117": 2.51, "In37–O100": 3.15, "In39–O72": 3.22, "Zn46–O92": 2.94, "Zn48–O93": 3.36, "O89–Al143": 2.83, "O97–Al187": 2.89, "Al165–O222": 2.98, "Al177–O194": 2.79}, "largest_move_of_a_host_atom_angstrom": {"within 5 Å": 1.58, "beyond": 0.75}, "hirshfeld_spins": {"N271": 0.98, "O93": 0.65}, "hyperfine_couplings_MHz": [{"atom": "In28", "isotope": "In-115", "isotropic": 267.8, "principal_values": [251.9, 253.7, 297.6]}, {"atom": "In26", "isotope": "In-115", "isotropic": 77.5, "principal_values": [73.1, 73.6, 85.9]}, {"atom": "O93", "isotope": "O-17", "isotropic": -31.3, "principal_values": [-74.1, -48.8, 29.0]}, {"atom": "N271", "isotope": "N-14", "isotropic": 18.7, "principal_values": [-12.5, 26.5, 42.1]}], "localised_orbitals": [{"eV": -0.4, "spin": "up", "filling": 1.0, "share_on_the_near_atoms": 0.89, "largest_shares": {"N271": 0.37, "O93": 0.27, "O222": 0.06}}, {"eV": -0.12, "spin": "up", "filling": 1.0, "share_on_the_near_atoms": 0.92, "largest_shares": {"N271": 0.47, "O93": 0.28}}, {"eV": 3.78, "spin": "down", "filling": 0.0, "share_on_the_near_atoms": 0.63, "largest_shares": {"N271": 0.33, "O93": 0.16}}], "included_correction_for_periodic_images_eV": 0.82, "near_atoms_angstrom": {"N271": [-0.47, -0.19, 0.0], "O93": [-0.66, -1.3, 0.47], "In28": [-0.81, 1.48, 1.52], "Al177": [-0.02, 0.02, -2.3], "Al148": [2.14, 0.99, -0.24], "O94": [1.01, 2.21, 0.58], "O222": [0.27, -1.65, -2.03], "O80": [2.26, 0.14, 1.35], "In26": [1.18, -1.52, 1.83], "O197": [1.5, 1.08, -1.93], "O76": [-0.47, -0.25, 2.89], "O267": [-0.99, 1.48, -2.34], "O69": [1.93, -2.51, 0.08], "O194": [-2.72, -0.23, -1.62], "O114": [-2.58, 1.84, 0.55], "Al152": [0.38, 2.71, -2.43], "O209": [3.8, 0.57, -0.55], "O97": [-0.91, -3.83, -1.21], "O89": [-3.3, -2.69, -0.1], "O77": [-1.37, 2.77, 3.05], "Ga9": [-1.98, -3.96, 0.31], "O128": [-1.08, -3.88, 1.88], "Zn46": [-3.76, 3.07, 1.27], "O92": [-2.72, 5.37, -0.23], "Zn45": [-1.3, -4.66, 3.75], "In22": [-2.59, 3.33, 4.8], "O231": [-4.06, 1.87, 4.75], "O65": [-4.79, 3.71, 2.66], "In35": [5.09, 2.27, 3.9], "O203": [-1.28, 2.54, 6.22], "O131": [-2.81, 5.22, 3.87], "Ga19": [-4.31, 5.47, 2.9], "O243": [-3.98, -3.48, 5.89], "O64": [-3.57, 4.34, 6.39], "O238": [-5.49, -4.97, 4.25], "Ga17": [-4.58, -5.23, 5.98], "O122": [-2.42, 3.64, -9.01], "O95": [4.85, -5.38, 6.96], "O229": [0.24, 5.19, -8.66], "O225": [-0.74, 2.33, -10.72], "In25": [-0.95, 4.44, -10.44], "O106": [-2.46, 5.49, -11.48]}}, "change of HSE06's formation energy in a cell of twice the area, eV": -0.24, "higher_forms_without_the_electronic_search": {"r²SCAN": [{"eV_higher": 0.03, "net_spin_moment_mu_B": 2, "new_bonds_angstrom": {"In26–O87": 2.3, "In28–N271": 2.29, "In37–O218": 2.36, "In39–O117": 2.2, "O93–N271": 1.24, "Al162–O239": 1.98, "Al170–O222": 2.05, "Al177–O197": 1.9, "Al177–O207": 1.86, "Al177–N271": 2.32, "Al187–O249": 1.85}, "broken_bonds_angstrom": {"Ga9–O93": 2.97, "Ga17–O131": 2.82, "In22–O65": 3.04, "In25–O117": 2.52, "In37–O100": 3.05, "In39–O72": 3.19, "Zn46–O92": 2.92, "Zn48–O93": 3.35, "O89–Al143": 2.81, "O97–Al187": 2.9, "Al165–O222": 2.98, "Al177–O194": 2.79}}, {"eV_higher": 0.35, "net_spin_moment_mu_B": 0, "new_bonds_angstrom": {"In28–N271": 2.3, "In37–O218": 2.4, "In39–O117": 2.21, "O73–Al181": 2.06, "O86–Al185": 2.09, "O93–N271": 1.4, "O120–Al148": 2.1, "Al162–O239": 1.94, "Al177–O197": 1.96, "Al177–O207": 1.96, "Al177–N271": 2.14, "Al187–O249": 1.89, "O194–N271": 1.52}, "broken_bonds_angstrom": {"Ga9–O93": 2.68, "Ga17–O131": 2.96, "In37–O100": 2.9, "In39–O72": 3.19, "Zn46–O92": 3.01, "Zn48–O93": 3.51, "O89–Al143": 2.59, "O97–Al187": 2.55, "Al162–O207": 2.38, "Al177–O194": 2.6}}, {"eV_higher": 0.41, "net_spin_moment_mu_B": 0, "new_bonds_angstrom": {"In26–O87": 2.29, "In28–N271": 2.28, "In37–O218": 2.37, "In39–O117": 2.2, "O93–N271": 1.24, "Al162–O239": 1.98, "Al170–O222": 1.98, "Al177–O197": 1.95, "Al177–O207": 1.96, "Al177–N271": 2.11, "Al187–O249": 1.86}, "broken_bonds_angstrom": {"Ga9–O93": 3.0, "Ga17–O131": 2.9, "In22–O65": 3.1, "In25–O117": 2.5, "In37–O100": 3.03, "In39–O72": 3.2, "Zn46–O92": 2.92, "Zn48–O93": 3.52, "O89–Al143": 2.74, "O97–Al187": 2.82, "Al165–O222": 2.93, "Al177–O194": 2.6}}, {"eV_higher": 0.91, "net_spin_moment_mu_B": 0, "new_bonds_angstrom": {"In26–O87": 2.45, "In28–N271": 2.23, "In37–O218": 2.32, "In39–O117": 2.19, "Zn49–O88": 1.99, "Zn49–O126": 2.11, "Zn55–O65": 2.18, "O73–Al181": 2.19, "O80–N271": 1.43, "O94–N271": 1.45, "O120–Al148": 2.02, "Al177–N271": 2.05, "Al187–O249": 1.88}, "broken_bonds_angstrom": {"In22–O65": 3.31, "In28–O94": 2.94, "In32–O80": 3.6, "In37–O100": 3.12, "In39–O72": 3.26, "Zn49–O80": 3.52, "Zn49–O94": 2.83, "Zn55–O120": 2.31, "O97–Al187": 2.63, "Al165–O222": 2.89}}, {"net_spin_moment_mu_B": 0, "new_bonds_angstrom": {"In26–O87": 2.39, "In28–N271": 2.25, "In37–O218": 2.35, "In39–O117": 2.2, "Zn49–O88": 2.02, "Zn55–O65": 2.17, "O80–N271": 1.23, "O120–Al148": 1.86, "Al177–N271": 1.94}, "broken_bonds_angstrom": {"In22–O65": 3.24, "In32–O80": 4.11, "In37–O100": 3.02, "In39–O72": 3.27, "Zn49–O80": 4.17, "Zn55–O120": 2.35, "O80–Al148": 2.67}}]}}, {"charge": "+2", "formation_energy_eV": {"HSE06": 1.17, "HISS": 0.08, "r²SCAN": 3.22}, "in_HSE06": {"net_spin_moment_mu_B": 1, "atoms": [{"atom": "N271", "bonds_angstrom": {"O93": 1.325, "Al177": 1.884, "In28": 2.109}, "bond_angles_degrees": [107.8, 118.6, 129.1], "iao_charge": -0.36}, {"atom": "O93", "bonds_angstrom": {"N271": 1.325, "In26": 2.124}, "bond_angles_degrees": [100.9], "iao_charge": -0.4, "iao_charge_in_the_clean_stack": -0.95}, {"atom": "Ga9", "bonds_angstrom": {"O128": 1.802, "O97": 1.866, "O89": 1.887, "O92": 1.901}, "bond_angles_degrees": [92.7, 99.3, 100.7, 116.3, 118.0, 124.0], "iao_charge": 1.13, "iao_charge_in_the_clean_stack": 1.07}, {"atom": "Ga17", "bonds_angstrom": {"O64": 1.805, "O243": 1.85, "O95": 1.856, "O238": 1.972}, "bond_angles_degrees": [89.6, 94.8, 106.5, 111.1, 125.3, 125.4], "iao_charge": 1.08, "iao_charge_in_the_clean_stack": 1.06}, {"atom": "O131", "bonds_angstrom": {"Ga19": 1.81, "Zn45": 1.89, "In22": 2.118}, "bond_angles_degrees": [116.8, 117.4, 122.9], "iao_charge": -0.96, "iao_charge_in_the_clean_stack": -0.95}, {"atom": "In22", "bonds_angstrom": {"O231": 2.073, "O203": 2.083, "O131": 2.118, "O64": 2.131, "O77": 2.193}, "iao_charge": 1.25, "iao_charge_in_the_clean_stack": 1.23}, {"atom": "O65", "bonds_angstrom": {"Ga19": 1.833, "Zn46": 1.858, "In35": 2.203}, "bond_angles_degrees": [105.6, 121.2, 131.4], "iao_charge": -0.99, "iao_charge_in_the_clean_stack": -0.95}, {"atom": "In37", "bonds_angstrom": {"O203": 2.072, "O261": 2.095, "O242": 2.123, "O68": 2.207, "O218": 2.371}, "iao_charge": 1.2, "iao_charge_in_the_clean_stack": 1.18}], "new_bonds_angstrom": {"In21–O72": 2.33, "In26–O87": 2.34, "In28–N271": 2.11, "In37–O218": 2.37, "In39–O117": 2.21, "O93–N271": 1.32, "Al170–O222": 2.25, "Al177–N271": 1.88, "Al187–O249": 1.87}, "broken_bonds_angstrom": {"Ga9–O93": 2.92, "Ga17–O131": 2.74, "In37–O100": 3.13, "In39–O72": 3.22, "Zn46–O92": 2.85, "Zn48–O93": 3.17, "O89–Al143": 2.59, "O97–Al187": 2.77, "Al165–O222": 2.88}, "largest_move_of_a_host_atom_angstrom": {"within 5 Å": 1.34, "beyond": 0.74}, "hirshfeld_spins": {"N271": 0.54, "O93": 0.3}, "hyperfine_couplings_MHz": [{"atom": "In28", "isotope": "In-115", "isotropic": -215.7, "principal_values": [-224.7, -218.2, -204.1]}, {"atom": "In26", "isotope": "In-115", "isotropic": 127.4, "principal_values": [118.5, 120.2, 143.6]}, {"atom": "O93", "isotope": "O-17", "isotropic": -33.0, "principal_values": [-141.1, 19.2, 22.9]}, {"atom": "N271", "isotope": "N-14", "isotropic": 26.9, "principal_values": [-6.8, -4.3, 91.6]}], "localised_orbitals": [{"eV": 0.12, "spin": "up", "filling": 1.0, "share_on_the_near_atoms": 0.92, "largest_shares": {"N271": 0.43, "O93": 0.3}}, {"eV": 0.27, "spin": "up", "filling": 1.0, "share_on_the_near_atoms": 0.94, "largest_shares": {"O93": 0.36, "N271": 0.33, "O222": 0.06}}, {"eV": 0.52, "spin": "down", "filling": 1.0, "share_on_the_near_atoms": 0.95, "largest_shares": {"O93": 0.35, "N271": 0.32, "In28": 0.06}}, {"eV": 3.53, "spin": "down", "filling": 0.0, "share_on_the_near_atoms": 0.91, "largest_shares": {"N271": 0.47, "O93": 0.24}}], "included_correction_for_periodic_images_eV": 0.3, "near_atoms_angstrom": {"N271": [-0.58, -0.19, 0.25], "O93": [-0.66, -1.43, 0.71], "Al177": [-0.9, -0.23, -1.6], "In28": [-0.86, 1.4, 1.61], "Al148": [2.12, 0.94, -0.3], "O94": [1.04, 2.19, 0.55], "O222": [0.08, -1.58, -1.94], "O80": [2.25, 0.08, 1.32], "In26": [1.13, -1.55, 1.85], "O197": [1.56, 1.14, -1.96], "O267": [-1.12, 1.36, -2.34], "O194": [-2.65, -0.51, -1.38], "O76": [-0.52, -0.26, 3.09], "O69": [1.91, -2.6, 0.11], "O114": [-2.64, 1.78, 0.58], "Al152": [0.39, 2.51, -2.43], "O209": [3.82, 0.56, -0.53], "O97": [-0.95, -3.86, -1.25], "O77": [-1.37, 2.76, 3.07], "O89": [-3.42, -2.87, -0.11], "Ga9": [-1.97, -4.01, 0.31], "O128": [-1.11, -4.01, 1.89], "Zn46": [-3.76, 3.1, 1.21], "O92": [-2.72, 5.33, -0.24], "Zn45": [-1.33, -4.71, 3.77], "In22": [-2.58, 3.29, 4.82], "O231": [-4.06, 1.84, 4.76], "O65": [-4.81, 3.67, 2.63], "In35": [5.09, 2.24, 3.89], "O203": [-1.28, 2.51, 6.25], "O131": [-2.86, 5.19, 3.92], "Ga19": [-4.34, 5.42, 2.91], "O243": [-3.99, -3.51, 5.93], "O68": [1.76, 3.0, 7.16], "In37": [-0.27, 3.73, 7.58], "O64": [-3.56, 4.31, 6.42], "O238": [5.5, -5.0, 4.27], "O242": [-0.52, -5.16, 7.52], "Ga17": [-4.58, -5.26, 5.99], "O261": [-1.87, 3.7, 8.93], "O95": [4.86, -5.41, 6.98], "O218": [0.64, 4.3, 9.69]}}, "change of HSE06's formation energy in a cell of twice the area, eV": -0.02, "higher_forms_without_the_electronic_search": {"r²SCAN": [{"eV_higher": 0.05, "net_spin_moment_mu_B": 1, "new_bonds_angstrom": {"In26–O87": 2.34, "In28–N271": 2.12, "In37–O218": 2.38, "In39–O117": 2.2, "O93–N271": 1.34, "Al162–O239": 2.24, "Al170–O222": 2.1, "Al177–N271": 1.89, "Al187–O249": 1.86}, "broken_bonds_angstrom": {"Ga9–O93": 2.9, "Ga17–O131": 2.73, "In22–O65": 3.02, "In25–O117": 2.53, "In37–O100": 2.99, "In39–O72": 3.17, "Zn46–O92": 2.87, "Zn48–O93": 3.17, "O89–Al143": 2.58, "O97–Al187": 2.82, "Al165–O222": 2.93}}, {"eV_higher": 0.31, "net_spin_moment_mu_B": 1, "new_bonds_angstrom": {"In26–N271": 2.26, "In28–N271": 2.33, "In37–O218": 2.35, "In39–O117": 2.21, "O93–Al181": 2.12, "O93–N271": 1.35, "Al170–O222": 2.24, "Al177–N271": 1.98, "Al187–O249": 1.85}, "broken_bonds_angstrom": {"Ga9–O93": 3.38, "Ga17–O131": 2.79, "In22–O65": 3.07, "In25–O117": 2.51, "In26–O93": 3.04, "In37–O100": 3.08, "In39–O72": 3.18, "Zn46–O92": 2.8, "Zn48–O93": 2.76, "O89–Al143": 2.58, "O97–Al187": 2.83, "Al165–O222": 2.98}}, {"eV_higher": 0.37, "net_spin_moment_mu_B": 1, "new_bonds_angstrom": {"In26–O87": 2.47, "In37–O218": 2.33, "In39–O117": 2.22, "Zn44–O104": 2.29, "O69–Al148": 1.95, "O94–N271": 1.37, "O123–Al148": 2.04, "Al148–O222": 2.02, "Al148–N271": 2.13, "Al177–N271": 1.92, "Al187–O249": 1.87}, "broken_bonds_angstrom": {"In22–O65": 3.15, "In37–O100": 3.34, "In39–O72": 3.24, "O80–Al148": 3.24, "O94–Al148": 3.17, "O94–Al155": 3.12, "O97–Al187": 2.97, "Al159–O249": 2.35, "Al165–O222": 3.19}}, {"eV_higher": 0.43, "net_spin_moment_mu_B": 1, "new_bonds_angstrom": {"In26–O87": 2.35, "In37–O218": 2.32, "In39–O117": 2.21, "O69–Al148": 1.94, "O94–N271": 1.37, "Al148–N271": 1.99, "Al170–O222": 2.04, "Al177–N271": 1.89, "Al187–O249": 1.88}, "broken_bonds_angstrom": {"In22–O65": 3.2, "In37–O100": 3.29, "In39–O72": 3.25, "O94–Al148": 2.81, "O94–Al155": 3.2, "O97–Al187": 2.83, "Al159–O249": 2.32, "Al165–O222": 2.97}}, {"eV_higher": 0.82, "net_spin_moment_mu_B": 1, "new_bonds_angstrom": {"In26–O87": 2.48, "In28–N271": 2.15, "In37–O218": 2.37, "In39–O117": 2.21, "Zn49–O88": 2.04, "O80–N271": 1.37, "Al177–N271": 1.89}, "broken_bonds_angstrom": {"In22–O65": 3.25, "In32–O80": 4.01, "In37–O100": 2.91, "In39–O72": 3.25, "Zn49–O80": 3.87}}]}}, {"charge": "+1", "formation_energy_eV": {"HSE06": 3.22, "HISS": 2.92, "r²SCAN": 4.25}, "in_HSE06": {"net_spin_moment_mu_B": 0, "atoms": [{"atom": "N271", "bonds_angstrom": {"O94": 1.49, "Al177": 1.895, "Al148": 2.056, "In26": 2.23}, "bond_angles_degrees": [88.8, 93.1, 110.3, 117.9, 118.3, 123.6], "iao_charge": -0.64}, {"atom": "In22", "bonds_angstrom": {"O231": 2.059, "O203": 2.065, "O64": 2.13, "O131": 2.154, "O77": 2.17}, "iao_charge": 1.25, "iao_charge_in_the_clean_stack": 1.23}, {"atom": "O65", "bonds_angstrom": {"Ga19": 1.82, "Zn46": 1.935, "In35": 2.257}, "bond_angles_degrees": [99.1, 124.7, 135.4], "iao_charge": -0.99, "iao_charge_in_the_clean_stack": -0.95}, {"atom": "In37", "bonds_angstrom": {"O203": 2.069, "O261": 2.107, "O242": 2.113, "O68": 2.209, "O218": 2.358}, "iao_charge": 1.2, "iao_charge_in_the_clean_stack": 1.18}, {"atom": "O100", "bonds_angstrom": {"Ga15": 1.801, "Zn45": 2.007, "Zn57": 2.008}, "bond_angles_degrees": [104.7, 105.6, 143.8], "iao_charge": -1.08, "iao_charge_in_the_clean_stack": -1.0}, {"atom": "In39", "bonds_angstrom": {"O102": 2.065, "O70": 2.096, "O218": 2.109, "O261": 2.193, "O117": 2.242}, "iao_charge": 1.24, "iao_charge_in_the_clean_stack": 1.25}, {"atom": "O72", "bonds_angstrom": {"Ga1": 1.864, "Ga2": 1.884, "In21": 2.353}, "bond_angles_degrees": [105.7, 113.4, 118.8], "iao_charge": -0.8, "iao_charge_in_the_clean_stack": -0.8}, {"atom": "O80", "bonds_angstrom": {"Zn49": 1.956, "In32": 2.093, "In26": 2.116, "Zn42": 2.26}, "bond_angles_degrees": [88.3, 96.4, 108.9, 109.9, 120.4, 129.2], "iao_charge": -1.06, "iao_charge_in_the_clean_stack": -0.95}], "new_bonds_angstrom": {"Ga1–O265": 2.29, "In21–O72": 2.35, "In26–N271": 2.23, "In37–O218": 2.36, "In39–O117": 2.24, "Zn42–O80": 2.26, "Zn44–O104": 2.27, "O69–Al148": 1.97, "O94–N271": 1.49, "O123–Al148": 2.13, "Al148–O222": 2.04, "Al148–N271": 2.06, "Al170–O222": 2.27, "Al177–N271": 1.89, "Al187–O249": 1.88}, "broken_bonds_angstrom": {"In22–O65": 3.17, "In37–O100": 3.3, "In39–O72": 3.24, "O80–Al148": 3.4, "O94–Al148": 3.06, "O94–Al155": 3.01, "O97–Al187": 2.92, "Al159–O249": 2.34, "Al165–O222": 3.16}, "largest_move_of_a_host_atom_angstrom": {"within 5 Å": 1.49, "beyond": 0.85}, "localised_orbitals": [{"eV": 0.54, "spin": "both", "filling": 1.0, "share_on_the_near_atoms": 0.88, "largest_shares": {"N271": 0.39, "O94": 0.2, "O93": 0.09}}], "included_correction_for_periodic_images_eV": 0.04, "near_atoms_angstrom": {"N271": [0.47, 0.16, 0.15], "Al177": [-0.75, -0.07, -1.28], "O94": [0.6, 1.52, 0.75], "Al148": [1.97, -0.52, -1.08], "O222": [0.29, -1.36, -1.87], "In26": [0.86, -1.4, 1.69], "In28": [-1.17, 1.36, 1.86], "O194": [-2.46, -0.56, -1.07], "O267": [-1.05, 1.4, -2.25], "O93": [-1.09, -2.28, 1.36], "O197": [1.71, 1.05, -2.13], "O69": [1.95, -2.25, -0.13], "O76": [-0.67, -0.19, 3.09], "O114": [-2.72, 1.75, 0.61], "Zn49": [2.17, 1.65, 1.99], "O80": [2.54, -0.25, 2.27], "Al152": [0.55, 2.45, -2.41], "O209": [3.65, -0.07, -0.53], "O77": [-1.54, 2.94, 3.1], "In32": [4.47, -0.22, 1.45], "Ga15": [0.16, 3.62, 3.39], "Zn46": [-3.48, 3.51, 1.03], "Zn42": [3.48, -0.52, 4.3], "Zn45": [-4.85, 3.87], "O65": [-4.71, 3.65, 2.52], "In22": [-2.68, 3.29, 4.92], "O231": [-4.13, 1.84, 4.75], "In35": [5.07, 2.2, 3.75], "O100": [-0.08, 4.91, 4.63], "O203": [-1.35, 2.51, 6.29], "In21": [-1.51, 0.56, 7.16], "O131": [5.28, 4.23], "Ga19": [-4.45, 5.4, 2.95], "Zn57": [0.86, -5.01, 6.04], "O68": [1.75, 2.97, 7.1], "Ga1": [1.63, 1.39, 8.09], "In37": [-0.28, 3.63, 7.66], "O64": [-3.56, 4.33, 6.55], "O72": [-0.06, 1.27, 8.87], "O242": [-0.5, -5.27, 7.52], "O261": [-1.91, 3.68, 9.0], "Ga2": [-0.26, 0.3, 10.47], "O218": [0.62, 4.3, 9.74], "In39": [-0.94, 3.58, 10.97], "O102": [-0.51, 1.7, 11.7], "O70": [-2.34, 5.13, 11.13], "O117": [-0.16, 4.35, -12.71]}}, "change of HSE06's formation energy in a cell of twice the area, eV": 0.02, "higher_forms_without_the_electronic_search": {"HSE06": [{"eV_higher": 0.12, "net_spin_moment_mu_B": 0, "new_bonds_angstrom": {"In21–O72": 2.34, "In26–N271": 2.32, "In37–O218": 2.36, "In39–O117": 2.22, "O69–Al148": 1.95, "O94–N271": 1.52, "Al148–N271": 2.01, "Al170–O222": 2.01, "Al177–N271": 1.87, "Al187–O249": 1.89}, "broken_bonds_angstrom": {"In22–O65": 3.16, "In37–O100": 3.23, "In39–O72": 3.25, "O94–Al148": 2.69, "O94–Al155": 3.01, "O97–Al187": 2.76, "Al165–O222": 2.91}}], "r²SCAN": [{"eV_higher": 0.11, "net_spin_moment_mu_B": 0, "new_bonds_angstrom": {"In26–O87": 2.39, "In28–N271": 2.1, "In37–O218": 2.42, "In39–O117": 2.23, "O93–N271": 1.52, "Al148–N271": 2.06, "Al170–O222": 2.19, "Al177–N271": 1.84, "Al187–O249": 1.89}, "broken_bonds_angstrom": {"Ga9–O93": 3.04, "Ga17–O131": 2.67, "In22–O65": 2.87, "In37–O100": 3.0, "In39–O72": 3.17, "Zn46–O92": 2.83, "Zn48–O93": 3.23, "O89–Al143": 2.51, "O97–Al187": 2.79, "Al165–O222": 2.8}}, {"eV_higher": 0.96, "net_spin_moment_mu_B": 0, "new_bonds_angstrom": {"In26–N271": 2.27, "In28–N271": 2.1, "In39–O117": 2.25, "Zn49–O88": 2.04, "O80–N271": 1.52, "Al177–N271": 1.85}, "broken_bonds_angstrom": {"In22–O65": 3.19, "In25–O117": 2.51, "In32–O80": 3.56, "In39–O72": 3.17, "Zn49–O80": 3.5}}, {"eV_higher": 1.19, "net_spin_moment_mu_B": 0, "new_bonds_angstrom": {"In26–N271": 2.32, "In28–N271": 2.18, "Al148–N271": 2.0, "Al177–N271": 1.86}}]}}, {"charge": "0", "formation_energy_eV": {"HSE06": 5.23, "HISS": 5.37, "r²SCAN": 5.14}, "in_HSE06": {"net_spin_moment_mu_B": 1, "atoms": [{"atom": "N271", "bonds_angstrom": {"Al177": 1.856, "Al148": 1.996, "In28": 2.175, "In26": 2.362}, "bond_angles_degrees": [89.9, 93.7, 105.3, 114.7, 115.5, 132.7], "iao_charge": -0.76}], "new_bonds_angstrom": {"In26–N271": 2.36, "In28–N271": 2.18, "Al148–N271": 2.0, "Al177–N271": 1.86}, "largest_move_of_a_host_atom_angstrom": {"within 5 Å": 0.11, "beyond": 0.06}, "hirshfeld_spins": {"N271": 0.67, "O94": 0.1}, "hyperfine_couplings_MHz": [{"atom": "In26", "isotope": "In-115", "isotropic": -121.6, "principal_values": [-133.0, -131.3, -100.6]}, {"atom": "N271", "isotope": "N-14", "isotropic": 21.2, "principal_values": [-15.7, -14.3, 93.5]}, {"atom": "O94", "isotope": "O-17", "isotropic": -42.1, "principal_values": [-80.1, -23.3, -22.8]}, {"atom": "Al177", "isotope": "Al-27", "isotropic": -29.9, "principal_values": [-31.5, -31.0, -27.2]}], "localised_orbitals": [{"eV": 2.75, "spin": "down", "filling": 0.0, "share_on_the_near_atoms": 0.93, "largest_shares": {"O94": 0.1}}], "included_correction_for_periodic_images_eV": 0.0, "near_atoms_angstrom": {"N271": [0.0, 0.0, 0.0], "Al177": [-1.0, -0.2, -1.55], "Al148": [1.86, 0.68, -0.25], "In28": [-0.89, 1.49], "In26": [0.78, -1.54, 1.61], "O94": [1.02, 2.16, 0.6], "O80": [2.23, 0.01, 1.53], "O197": [1.55, 1.18, -1.98], "O222": [-0.47, -1.74, -2.17], "O267": [-1.18, 1.41, -2.3], "O194": [-2.69, -0.5, -1.12], "O93": [-1.2, -2.33, 1.45], "O76": [-0.19, 3.0], "O69": [1.78, -2.58, 0.0], "O114": [-2.69, 0.62], "Al152": [0.38, 2.56, -2.39], "O209": [3.62, 0.34, -0.49]}}, "change of HSE06's formation energy in a cell of twice the area, eV": -0.01, "higher_forms_without_the_electronic_search": {"r²SCAN": [{"eV_higher": 0.3, "net_spin_moment_mu_B": 1, "new_bonds_angstrom": {"In26–N271": 2.32, "In28–N271": 2.17, "O69–Al148": 1.93, "O82–Al176": 2.13, "Al148–N271": 2.03, "Al170–O222": 2.11, "Al177–N271": 1.85}, "broken_bonds_angstrom": {"O82–Al149": 2.62, "O94–Al148": 3.17, "Al165–O222": 2.54}}, {"eV_higher": 0.6, "net_spin_moment_mu_B": 1, "new_bonds_angstrom": {"In26–N271": 2.14, "In28–N271": 2.14, "Al148–N271": 1.88, "Al177–N271": 1.84}, "broken_bonds_angstrom": {"O80–Al148": 2.69}}, {"eV_higher": 1.19, "net_spin_moment_mu_B": 1, "new_bonds_angstrom": {"In26–N271": 2.43, "In28–N271": 2.12, "O93–Al177": 1.82, "Al148–N271": 1.94, "Al170–O222": 2.11, "Al177–N271": 1.8}, "broken_bonds_angstrom": {"Zn48–O93": 3.1, "Al177–O267": 3.01}}]}}, {"charge": "−1", "formation_energy_eV": {"HSE06": 6.96, "HISS": 7.72, "r²SCAN": 6.11}, "in_HSE06": {"net_spin_moment_mu_B": 0, "atoms": [{"atom": "N271", "bonds_angstrom": {"Al177": 1.808, "Al148": 1.92, "In28": 2.112, "In26": 2.131}, "bond_angles_degrees": [95.4, 98.6, 102.2, 111.7, 115.8, 128.9], "iao_charge": -1.06}], "new_bonds_angstrom": {"In26–N271": 2.13, "In28–N271": 2.11, "Al148–N271": 1.92, "Al177–N271": 1.81}, "largest_move_of_a_host_atom_angstrom": {"within 5 Å": 0.14, "beyond": 0.08}, "localised_orbitals": [{"eV": 0.52, "spin": "both", "filling": 1.0, "share_on_the_near_atoms": 0.74, "largest_shares": {"N271": 0.29, "O93": 0.09, "O128": 0.08, "O197": 0.07}}, {"eV": 0.99, "spin": "both", "filling": 1.0, "share_on_the_near_atoms": 0.87, "largest_shares": {"N271": 0.46, "O94": 0.1, "O93": 0.1}}], "included_correction_for_periodic_images_eV": 0.1, "near_atoms_angstrom": {"N271": [0.04, -0.04, 0.04], "Al177": [-0.97, -0.23, -1.45], "Al148": [0.72, -0.22], "In28": [-0.83, 1.32, 1.41], "In26": [0.67, -1.53, 1.43], "O94": [1.13, 2.27, 0.65], "O80": [2.23, 0.02, 1.6], "O197": [1.57, 1.22, -1.98], "O222": [-0.49, -1.75, -2.19], "O267": [-1.17, 1.38, -2.28], "O194": [-2.7, -0.51, -1.1], "O76": [-0.63, -0.19, 3.02], "O93": [-2.44, 1.51], "O69": [1.82, -2.6, -0.05], "O114": [-2.7, 0.63], "Al152": [0.38, 2.56, -2.36], "O209": [3.58, 0.35, -0.48]}}, "change of HSE06's formation energy in a cell of twice the area, eV": 0.02}], "to_add_to_HSE06's_formation_energies_eV": {"with O from amorphous Al₂O₃ that is in equilibrium with the element Al": -5.0}, "agreement_of_the_functionals": {"formation_energies_of_one_sign": "4 of 7"}, "run_times": ["r²SCAN relaxation in our DFT code, 39 runs (270 atoms): 71 to 1,155 s each on 16 vCPUs (AMD EPYC, Intel Xeon).", "search of the defect's forms with the learned potential PET-MAD, 2 runs (270 atoms): 280 to 369 s each on 16 vCPUs (AMD EPYC).", "r²SCAN single point with a search for lower states in our DFT code, 10 runs (270 atoms): 135 to 847 s each on 16 vCPUs (AMD EPYC, Intel Xeon).", "r²SCAN rough single points on the proposed forms in our DFT code, 2 runs (270 atoms): 44 to 123 s each on 16 vCPUs (AMD EPYC, Intel Xeon).", "relaxations with a learned potential, and not DFT, 11 runs (270 atoms): 8 to 13 s each on one shared H100.", "HSE06 relaxation in our DFT code, 9 runs (270 atoms): 17 to 33 s each on one H200.", "HSE06 single point with a search for lower states in our DFT code, 7 runs (270 atoms): 34 to 102 s each on one H200.", "HSE06 relaxation in our DFT code (270 atoms): 597 s on 16 vCPUs (AMD EPYC).", "HSE06 single point with a search for lower states in our DFT code (270 atoms): 796 s on 32 vCPUs (AMD EPYC).", "HISS single point with a search for lower states in our DFT code (270 atoms): 1,405 s on 32 vCPUs (Intel Xeon).", "HISS single point with a search for lower states in our DFT code (270 atoms): 63 s on one H100.", "HISS single point with a search for lower states in our DFT code, 6 runs (270 atoms): 48 to 147 s each on one H200.", "TASK single point with a search for lower states in our DFT code, 8 runs (270 atoms): 129 to 599 s each on 16 vCPUs (AMD EPYC, Intel Xeon).", "HSE06 single point with a search for lower states in our DFT code, 8 runs (270 atoms): 40 to 283 s each on one H100.", "HSE06 relaxation in our DFT code (540 atoms): 555 s on 60 vCPUs (Intel Xeon).", "HSE06 relaxation in our DFT code, 7 runs (540 atoms): 51 to 173 s each on one H100."]}